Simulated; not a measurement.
{"formula": "Ag4In2Al", "space_group": "Cm", "property": "relaxed structure and formation energy", "method": {"name": "r²SCAN", "program": "dft", "known_error": "On alloys and other crystals with few anions or none in our tests, it missed measured formation enthalpies by 0.05 eV per atom and volumes by 1.5% on average. Its competing phases and elements may have used any of our builds. Put on one zero, their energies agreed within 0.13 meV per atom in nine of ten, but about one magnetic run in fifty ended in another state."}, "notes": ["A learned potential took the relaxation's first steps, and DFT finished it. No distortion of lower symmetry was looked for, except any that an order of spins or orbitals brings, so the crystal may be unstable against one.", "The hull is built from a list of measured and predicted phases of these elements, in the same method. Most of those were relaxed by a learned potential and then loosely by DFT, which in a few left the potential's cell as it was.", "In our tests the cohesive energies of 22 transition metals missed by 0.4 eV per atom on average, and a compound carries its elements' errors in proportion.", "The states at the Fermi level are averaged over about 0.1 eV.", "A label such as Ag1 counts that element's sites, in the structure's order.", "The formation energy is relative to fcc Ag, tetragonal In and fcc Al.", "Our list of phases has no other structure of this formula, so none was compared."], "values": {"formation_energy_eV_per_atom": 0.02, "energy_above_hull_meV_per_atom": 84, "cohesive_energy_eV_per_atom": 2.82, "band_gap_eV": 0.0, "states_at_fermi_level_per_eV_per_atom": 0.29, "unenhanced_sommerfeld_coefficient_mJ_per_K2_per_mol_of_atoms": 0.69, "density_g_per_cm3": 8.65, "volume_Å3_per_atom": 18.87, "magnetic_order": "none", "dimensions_of_bonding": 3, "is_polar": true, "nearest_neighbours_Å": {"Ag–Al": 2.71, "Ag–Ag": 2.89, "Ag–In": 2.95}, "neighbours": {"Ag1": "3 Al (1 at 2.73 and 2 at 2.74 Å), 3 In (1 at 2.98 and 2 at 3.06 Å) and 6 Ag (4 at 3.07 and 2 at 3.10 Å) [anticuboctahedron]", "Ag2": "3 Al (1 at 2.71 and 2 at 2.72 Å) and 9 Ag (3 at 2.89, 4 at 3.07 and 2 at 3.10 Å) [cuboctahedron]", "Ag3": "9 Ag (3 at 2.89, 4 at 3.07 and 2 at 3.10 Å) and 3 In at 2.98 Å [cuboctahedron]", "Ag4": "6 In at 2.95 to 3.01 Å and 6 Ag (4 at 3.07 and 2 at 3.10 Å) [anticuboctahedron]", "In1": "6 Ag at 2.95 to 3.06 Å and 6 In (4 at 3.07 and 2 at 3.10 Å) [cuboctahedron]", "In2": "6 Ag (4 at 2.98 and 2 at 3.00 Å) and 6 In (4 at 3.07 and 2 at 3.10 Å) [anticuboctahedron]", "Al": "6 Ag at 2.71 to 2.74 Å and 6 Al (4 at 3.07 and 2 at 3.10 Å) [anticuboctahedron]"}, "lowest_mixture_of_other_formulas": [{"formula": "Ag3Al", "space_group": "R3", "share_of_atoms": 0.571, "formation_energy_eV_per_atom": -0.064, "structure_is_from": "the Materials Project"}, {"formula": "AgIn2", "space_group": "Fm-3m", "share_of_atoms": 0.429, "formation_energy_eV_per_atom": -0.066, "structure_is_by_analogy": true}], "energy_above_that_mixture_meV_per_atom": 84}, "structure": {"cell": {"a": 5.3, "b": 3.099, "c": 16.08, "beta": 90.34}, "sites": [["Ag", "2a", 0, 0, 0], ["Ag", "2a", 0.0055, 0, 0.2573], ["Ag", "2a", 0.3444, 0, 0.3991], ["Ag", "2a", 0.3526, 0, 0.6976], ["In", "2a", 0.6776, 0, 0.8473], ["In", "2a", 0.6821, 0, 0.5481], ["Al", "2a", 0.6686, 0, 0.1294]], "relaxed_in": "r²SCAN", "before_relaxation": {"source": "a calculated one from the Alexandria database", "space_group": "P1", "cell": {"a": 3.017, "b": 3.119, "c": 16.286, "alpha": 90.33, "beta": 90.07, "gamma": 116.55}, "sites": [["Ag", "1a", 0, 0, 0], ["Ag", "1a", 0.0028, 0.0184, 0.2987], ["Ag", "1a", 0.3313, 0.6033, 0.6048], ["Ag", "1a", 0.3402, 0.6242, 0.8582], ["In", "1a", 0.6671, 0.3548, 0.1488], ["In", "1a", 0.6698, 0.3214, 0.4498], ["Al", "1a", 0.6726, 0.2671, 0.7325]]}}, "notes_on_the_results": {"notes": ["The crystal's relaxation began in space group P1 with 7 atoms in the primitive cell, and ended within 0.03 Å of the higher symmetry of space group Cm.", "Without a learned potential's first steps, DFT ends in a similar structure, which isn't clearly lower.", "The AgIn₂ in the mixture lies 19 meV per atom below a measured form, which is in space group I4/mcm (COD 1509415).", "No lower state came from starting with parallel spins."]}, "run_times": {"relaxation_and_ground_state": ["The learned potential PET-MAD, first guess at the structure, which DFT may not use (7 atoms): 12 s on 4 vCPUs (AMD EPYC).", "r²SCAN single point, 4 runs (7 atoms): from 20 s to 26 s (both of those: 288 k-points, light settings) on 4 vCPUs (AMD EPYC), summing to 91 s.", "r²SCAN single point, 4 runs (7 atoms, 288 k-points, spin-polarised, light settings): 13 to 16 s each on 16 vCPUs (AMD EPYC), summing to 57 s.", "r²SCAN relaxation, 6 runs (7 atoms): from 16 s (126 k-points, 9 steps) to 40 s (768 k-points, 6 steps) on 16 vCPUs (AMD EPYC), summing to 3.0 min.", "r²SCAN single point with band energies (7 atoms, 364 k-points, bands at 782 k-points): 30 s on 16 vCPUs (AMD EPYC).", "Together these used 78 vCPU-minutes."]}}